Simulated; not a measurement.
{"series": "The ions of PtBr2(CO)ₙ, in the gas", "what_changes": "the number of CO ligands, n", "about": "These values are gathered from the members' own records, and the series may have further members that aren't given here. A pair of members is compared in the methods that have both. The methods disagree on it if two put it in opposite orders, each by more than any stated margin, and it's otherwise too close to tell if one is within that margin. Signs are counted likewise. A percentage is null where the mean size is within the margin. Agreement between methods doesn't show that they're right.", "quantities": [{"quantity": "the vertical ionisation energy, in eV", "methods_and_checks": ["Single points in PySCF, in a triple-zeta basis with diffuse functions (quadruple zeta for CCSD(T)), on ωB97X-D3(BJ) structures, with a shared spin–orbit shift and, unless the value is vertical, zero-point energy. A member may never have been made. The check that follows covers only the members that are marked as within it. On 24 measured vertical ionisation energies of transition metals' compounds (d⁰ and d¹⁰ halides and oxides, metallocenes and two carbonyls), ωB97M-V is off by a mean of 0.22 eV (2.3%), which passes the limit of 5% that was set beforehand, as do its trends."], "members": [{"member": "PtBr2", "ωB97M-V": 10.1, "PBE0-D3(BJ)": 9.9, "r²SCAN-D4": 9.95, "B2GP-PLYP-D3(BJ)": 10.09, "CCSD(T)": 10.13}, {"member": "PtBr2(CO)", "ωB97M-V": 9.62, "PBE0-D3(BJ)": 9.32, "r²SCAN-D4": 9.12, "B2GP-PLYP-D3(BJ)": 9.34, "CCSD(T)": 9.48}, {"member": "PtBr2(CO)2", "ωB97M-V": 9.62, "PBE0-D3(BJ)": 9.41, "r²SCAN-D4": 9.34, "B2GP-PLYP-D3(BJ)": 9.52, "CCSD(T)": 9.61}], "agreement": {"margin": 0.05, "all methods": {"on_each_member's_sign": {"agree": 3, "disagree": 0}, "on_each_pair's_order": {"agree": 2, "disagree": 0, "too_close_to_tell": 1}}, "PBE0-D3(BJ) against ωB97M-V": {"on_each_member's_sign": {"agree": 3, "disagree": 0}, "on_each_pair's_order": {"agree": 2, "disagree": 0, "too_close_to_tell": 1}, "mean_difference": -0.237, "mean_absolute_difference_as_percent_of_the_mean_size": 2.4, "mean_absolute_difference_in_changes_between_members_as_percent_of_their_mean_size": 20.8}, "r²SCAN-D4 against ωB97M-V": {"on_each_member's_sign": {"agree": 3, "disagree": 0}, "on_each_pair's_order": {"agree": 2, "disagree": 0, "too_close_to_tell": 1}, "mean_difference": -0.31, "mean_absolute_difference_as_percent_of_the_mean_size": 3.2, "mean_absolute_difference_in_changes_between_members_as_percent_of_their_mean_size": 72.9}, "B2GP-PLYP-D3(BJ) against ωB97M-V": {"on_each_member's_sign": {"agree": 3, "disagree": 0}, "on_each_pair's_order": {"agree": 2, "disagree": 0, "too_close_to_tell": 1}, "mean_difference": -0.13, "mean_absolute_difference_as_percent_of_the_mean_size": 1.3, "mean_absolute_difference_in_changes_between_members_as_percent_of_their_mean_size": 56.2}, "CCSD(T) against ωB97M-V": {"on_each_member's_sign": {"agree": 3, "disagree": 0}, "on_each_pair's_order": {"agree": 2, "disagree": 0, "too_close_to_tell": 1}, "mean_difference": -0.04, "mean_absolute_difference_as_percent_of_the_mean_size": 0.6, "mean_absolute_difference_in_changes_between_members_as_percent_of_their_mean_size": 35.4}}}, {"quantity": "the adiabatic ionisation energy, in eV", "methods_and_checks": ["Single points in PySCF, in a triple-zeta basis with diffuse functions (quadruple zeta for CCSD(T)), on ωB97X-D3(BJ) structures, with a shared spin–orbit shift and, unless the value is vertical, zero-point energy. A member may never have been made. Each ion has the lowest form that any start reached. Other isomers weren't searched for, and may lie lower. The check that follows covers only the members that are marked as within it. On 23 measured adiabatic ionisation energies of transition metals' compounds (small oxides, carbonyls, Cp compounds and three monofluorides), ωB97M-V is off by a mean of 0.22 eV (2.9%), which passes the limit of 5% that was set beforehand, as do its trends."], "members": [{"member": "PtBr2", "note": "The methods disagree on the spin of PtBr2⁺: the quartet is lower in PBE0-D3(BJ) and r²SCAN-D4, by up to 0.10 eV. The relaxed PtBr2⁺ is taken as the doublet in every method.", "ωB97M-V": 10.1, "PBE0-D3(BJ)": 10.02, "r²SCAN-D4": 10.03, "B2GP-PLYP-D3(BJ)": 9.88, "CCSD(T)": 10.05}, {"member": "PtBr2(CO)", "ωB97M-V": 9.49, "PBE0-D3(BJ)": 9.26, "r²SCAN-D4": 9.12, "B2GP-PLYP-D3(BJ)": 9.3, "CCSD(T)": 9.42}, {"member": "PtBr2(CO)2", "ωB97M-V": 9.15, "PBE0-D3(BJ)": 9.09, "r²SCAN-D4": 9.16, "B2GP-PLYP-D3(BJ)": 9.19, "CCSD(T)": 9.24}], "agreement": {"margin": 0.05, "all methods": {"on_each_member's_sign": {"agree": 3, "disagree": 0}, "on_each_pair's_order": {"agree": 2, "disagree": 0, "too_close_to_tell": 1}}, "PBE0-D3(BJ) against ωB97M-V": {"on_each_member's_sign": {"agree": 3, "disagree": 0}, "on_each_pair's_order": {"agree": 3, "disagree": 0}, "mean_difference": -0.123, "mean_absolute_difference_as_percent_of_the_mean_size": 1.3, "mean_absolute_difference_in_changes_between_members_as_percent_of_their_mean_size": 17.9}, "r²SCAN-D4 against ωB97M-V": {"on_each_member's_sign": {"agree": 3, "disagree": 0}, "on_each_pair's_order": {"agree": 2, "disagree": 0, "too_close_to_tell": 1}, "mean_difference": -0.143, "mean_absolute_difference_as_percent_of_the_mean_size": 1.6, "mean_absolute_difference_in_changes_between_members_as_percent_of_their_mean_size": 40.0}, "B2GP-PLYP-D3(BJ) against ωB97M-V": {"on_each_member's_sign": {"agree": 3, "disagree": 0}, "on_each_pair's_order": {"agree": 3, "disagree": 0}, "mean_difference": -0.123, "mean_absolute_difference_as_percent_of_the_mean_size": 1.6, "mean_absolute_difference_in_changes_between_members_as_percent_of_their_mean_size": 27.4}, "CCSD(T) against ωB97M-V": {"on_each_member's_sign": {"agree": 3, "disagree": 0}, "on_each_pair's_order": {"agree": 3, "disagree": 0}, "mean_difference": -0.01, "mean_absolute_difference_as_percent_of_the_mean_size": 0.7, "mean_absolute_difference_in_changes_between_members_as_percent_of_their_mean_size": 16.8}}}, {"quantity": "the adiabatic electron affinity, in eV", "methods_and_checks": ["Single points in PySCF, in a triple-zeta basis with diffuse functions (quadruple zeta for CCSD(T)), on ωB97X-D3(BJ) structures, with a shared spin–orbit shift and, unless the value is vertical, zero-point energy. A member may never have been made. Each ion has the lowest form that any start reached. Other isomers weren't searched for, and may lie lower. The check that follows covers only the members that are marked as within it. On 36 measured adiabatic electron affinities of transition metals' compounds (mostly oxides and carbonyls, with only two halides), ωB97M-V is off by a mean of 0.20 eV (9.8%), which passes the limit of 12% that was set beforehand, as do its trends."], "members": [{"member": "PtBr2", "ωB97M-V": 3.68, "PBE0-D3(BJ)": 3.42, "r²SCAN-D4": 3.23, "B2GP-PLYP-D3(BJ)": 3.57, "CCSD(T)": 3.62}, {"member": "PtBr2(CO)", "ωB97M-V": 3.23, "PBE0-D3(BJ)": 3.16, "r²SCAN-D4": 3.19, "B2GP-PLYP-D3(BJ)": 3.21, "CCSD(T)": 3.22}, {"member": "PtBr2(CO)2", "ωB97M-V": 2.03, "PBE0-D3(BJ)": 2.02, "r²SCAN-D4": 2.06, "B2GP-PLYP-D3(BJ)": 1.94, "CCSD(T)": 1.92}], "agreement": {"margin": 0.05, "all methods": {"on_each_member's_sign": {"agree": 3, "disagree": 0}, "on_each_pair's_order": {"agree": 2, "disagree": 0, "too_close_to_tell": 1}}, "PBE0-D3(BJ) against ωB97M-V": {"on_each_member's_sign": {"agree": 3, "disagree": 0}, "on_each_pair's_order": {"agree": 3, "disagree": 0}, "mean_difference": -0.113, "mean_absolute_difference_as_percent_of_the_mean_size": 3.8, "mean_absolute_difference_in_changes_between_members_as_percent_of_their_mean_size": 15.2}, "r²SCAN-D4 against ωB97M-V": {"on_each_member's_sign": {"agree": 3, "disagree": 0}, "on_each_pair's_order": {"agree": 2, "disagree": 0, "too_close_to_tell": 1}, "mean_difference": -0.153, "mean_absolute_difference_as_percent_of_the_mean_size": 5.8, "mean_absolute_difference_in_changes_between_members_as_percent_of_their_mean_size": 29.1}, "B2GP-PLYP-D3(BJ) against ωB97M-V": {"on_each_member's_sign": {"agree": 3, "disagree": 0}, "on_each_pair's_order": {"agree": 3, "disagree": 0}, "mean_difference": -0.0733, "mean_absolute_difference_as_percent_of_the_mean_size": 2.5, "mean_absolute_difference_in_changes_between_members_as_percent_of_their_mean_size": 5.5}, "CCSD(T) against ωB97M-V": {"on_each_member's_sign": {"agree": 3, "disagree": 0}, "on_each_pair's_order": {"agree": 3, "disagree": 0}, "mean_difference": -0.06, "mean_absolute_difference_as_percent_of_the_mean_size": 2.0, "mean_absolute_difference_in_changes_between_members_as_percent_of_their_mean_size": 6.1}}}, {"quantity": "the peak of the total cross section for ionisation by electrons, in Å²", "methods_and_checks": ["The binary-encounter-Bethe (BEB) model, on PySCF's Hartree–Fock orbitals with its threshold moved to DFT's ionisation energy, or on G₀W₀'s levels from ωB97X-D3(BJ). Both have core potentials beyond Ne. On 1 measured peak cross section of a transition metal's compound, BEB on Hartree–Fock's levels is off by 0.30 Å² (2.0%), but that is too few to judge."], "members": [{"member": "PtBr2", "BEB on Hartree–Fock's levels": 12.3, "BEB on G₀W₀'s levels": 14.7}, {"member": "PtBr2(CO)", "BEB on Hartree–Fock's levels": 14.9, "BEB on G₀W₀'s levels": 17.4}, {"member": "PtBr2(CO)2", "BEB on Hartree–Fock's levels": 17.5, "BEB on G₀W₀'s levels": 20.4}], "agreement": {"BEB on G₀W₀'s levels against BEB on Hartree–Fock's levels": {"on_each_member's_sign": {"agree": 3, "disagree": 0}, "on_each_pair's_order": {"agree": 3, "disagree": 0}, "mean_difference": 2.6, "mean_absolute_difference_as_percent_of_the_mean_size": 17.4, "mean_absolute_difference_in_changes_between_members_as_percent_of_their_mean_size": 9.6}}}, {"quantity": "the mean static electronic polarisability, in Å³", "methods_and_checks": ["ωB97M-V without its VV10 term, in PySCF, with all electrons in x2c-TZVPPall and diffuse functions. The polarisability is the electronic part alone, from the dipole in small static fields. The check that follows covers only the members that are marked as within it. On 16 measured polarisabilities (of hydrides, halides, three metallocenes and OsO4), ωB97M-V is off by a mean of 0.31 Å³ (3.6%), which passes the limit of 6% that was set beforehand, as do its trends."], "members": [{"member": "PtBr2", "ωB97M-V": 13.5}, {"member": "PtBr2(CO)", "ωB97M-V": 14.9}, {"member": "PtBr2(CO)2", "ωB97M-V": 16.3}]}]}